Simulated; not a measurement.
{"material": "amorphous Si₀.₉Mg₀.₁O₁.₉ on GaN", "family": "amorphous insulators on GaN and silicon carbide", "design": {"channel": "GaN", "host": "Si", "guest": "Mg", "share": 0.1, "nitrogen": 0}, "what": "one periodic stack of amorphous Si₀.₉Mg₀.₁O₁.₉ and GaN(0001), with two interfaces", "formula": "Ga120Mg4H18N120O89Si38", "method": "Quenched from the melt with the learned potential PET-MAD, and partly relaxed in r²SCAN with the channel's inner planes held. The barriers use this stack's line-up, HSE06 edges for the channel, and dielectric-dependent PBE0 edges for the vibrating glass. The channel is two mirrored halves, whose backs are capped with hydrogen and face each other across a gap.", "check_against_measurements": {"summary": "Barriers for holes were compared with 18 photoemission values from three groups, mostly of simple oxides on GaN. A change of insulator within one group's values was 0.63 eV off, against 1.03 eV for predicting no change, but among the metal oxides alone it was hardly better than predicting no change. Barriers for electrons failed the same check (1.6 eV off, no better than no change), and oxynitrides, the interface's own dipole and the other properties are unchecked.", "properties": {"barrier for holes": {"bar": "missed, with an error in a change of 0.63 eV, where 0.5 was allowed and predicting no change gives 1.03", "least_change_taken_as_resolved": "0.65 eV"}}, "failed": {"barrier for electrons": "an error in a change of 1.63 eV, against a bar of 0.50 and 1.60 for predicting no change"}}, "known_limit": "Against 12 measured cases on GaN and SiC, ten of this method's conduction edges were within about 0.8 eV, as often high as low. MgO's was about 3 eV too low, and that of an oxide of Al and Ti 1.5 eV too high. So a change in the barrier for electrons between insulators was no better than predicting none.", "caveats": ["By our own rule, a cell is partly crystallised if its cations' strongest Bragg peak is over half a perfect crystal's. Glassy ones have 0.15 to 0.4 of it, and some lie between.", "The hybrid's gaps of these glasses can miss those of real films by about 2 eV either way. Silica's is 9.9 eV against a measured 8.9 (Afanas'ev and Stesmans, 2000), and MgO's barriers on GaN are 2.3 eV for holes and 0.1 for electrons, against a measured 1.2 and 2.8 (Supardan and colleagues, 2019)."], "against_photoemission": "This very pair wasn't compared. In the check's SiO₂ on GaN, the barrier for holes is within 0.1 eV of the median of 2 series of measurements (whose values span 1.2 eV). This design may miss by another amount.", "quench_ps": 13.8, "partly_crystallised": false, "strongest_bragg_peak_of_the_cations": 0.316, "barriers_ev": {"electrons": 4.283, "holes": 1.432}, "r2scan_gap_at_one_k_point_ev": 1.616, "largest_force_left_ev_angstrom": 0.111, "structure_from_learned_potential": {"lattice_angstrom": [[9.567, 5.524, 0.0], [-9.567, 5.524, 0.0], [0.0, 0.0, 47.432]], "sites_fractional": [["Ga", 0.0106, 0.507, 0.5936], ["Ga", 0.1686, 0.8386, 0.5909], ["Ga", 0.0071, 0.0118, 0.5912], ["Ga", 0.1883, 0.3435, 0.5944], ["Ga", 0.34, 0.6755, 0.5909], ["Ga", 0.3374, 0.1698, 0.5901], ["Ga", 0.5074, 0.5088, 0.5907], ["Ga", 0.6694, 0.8398, 0.5893], ["Ga", 0.4994, 0.0018, 0.5919], ["Ga", 0.6707, 0.3366, 0.5932], ["Ga", 0.84, 0.6741, 0.5898], ["Ga", 0.8401, 0.1726, 0.587], ["N", 0.1708, 0.6716, 0.5779], ["N", 0.335, 0.0016, 0.577], ["N", 0.1736, 0.1759, 0.5773], ["N", 0.3428, 0.51, 0.5773], ["N", 0.5054, 0.8411, 0.5769], ["N", 0.507, 0.3408, 0.5787], ["N", 0.6728, 0.6715, 0.5771], ["N", 0.8375, 0.0062, 0.577], ["N", 0.6712, 0.1708, 0.5786], ["N", 0.8403, 0.5044, 0.5797], ["N", 0.0023, 0.8424, 0.5775], ["N", 0.0124, 0.3382, 0.5803], ["Ga", 0.1673, 0.6673, 0.537], ["Ga", 0.3332, 0.9996, 0.5365], ["Ga", 0.1676, 0.1685, 0.5368], ["Ga", 0.3342, 0.5011, 0.5367], ["Ga", 0.5, 0.8342, 0.5364], ["Ga", 0.5009, 0.3344, 0.5371], ["Ga", 0.667, 0.6667, 0.5362], ["Ga", 0.8341, 0.0001, 0.5359], ["Ga", 0.6659, 0.1666, 0.5368], ["Ga", 0.8345, 0.5001, 0.5376], ["Ga", 0.0007, 0.835, 0.5365], ["Ga", 0.0038, 0.3354, 0.5374], ["N", 0.0, 0.5, 0.5233], ["N", 0.1667, 0.8333, 0.5233], ["N", 0.0, 0.0, 0.5233], ["N", 0.1667, 0.3333, 0.5233], ["N", 0.3333, 0.6667, 0.5233], ["N", 0.3333, 0.1667, 0.5233], ["N", 0.5, 0.5, 0.5233], ["N", 0.6667, 0.8333, 0.5233], ["N", 0.5, 0.0, 0.5233], ["N", 0.6667, 0.3333, 0.5233], ["N", 0.8333, 0.6667, 0.5233], ["N", 0.8333, 0.1667, 0.5233], ["Ga", 0.0, 0.5, 0.482], ["Ga", 0.1667, 0.8333, 0.482], ["Ga", 0.0, 0.0, 0.482], ["Ga", 0.1667, 0.3333, 0.482], ["Ga", 0.3333, 0.6667, 0.482], ["Ga", 0.3333, 0.1667, 0.482], ["Ga", 0.5, 0.5, 0.482], ["Ga", 0.6667, 0.8333, 0.482], ["Ga", 0.5, 0.0, 0.482], ["Ga", 0.6667, 0.3333, 0.482], ["Ga", 0.8333, 0.6667, 0.482], ["Ga", 0.8333, 0.1667, 0.482], ["N", 0.1667, 0.6667, 0.4685], ["N", 0.3333, 1.0, 0.4685], ["N", 0.1667, 0.1667, 0.4685], ["N", 0.3333, 0.5, 0.4685], ["N", 0.5, 0.8333, 0.4685], ["N", 0.5, 0.3333, 0.4685], ["N", 0.6667, 0.6667, 0.4685], ["N", 0.8333, 1.0, 0.4685], ["N", 0.6667, 0.1667, 0.4685], ["N", 0.8333, 0.5, 0.4685], ["N", 0.0, 0.8333, 0.4685], ["N", 1.0, 0.3333, 0.4685], ["Ga", 0.1667, 0.6667, 0.4273], ["Ga", 0.3333, 1.0, 0.4273], ["Ga", 0.1667, 0.1667, 0.4273], ["Ga", 0.3333, 0.5, 0.4273], ["Ga", 0.5, 0.8333, 0.4273], ["Ga", 0.5, 0.3333, 0.4273], ["Ga", 0.6667, 0.6667, 0.4273], ["Ga", 0.8333, 1.0, 0.4273], ["Ga", 0.6667, 0.1667, 0.4273], ["Ga", 0.8333, 0.5, 0.4273], ["Ga", 0.0, 0.8333, 0.4273], ["Ga", 1.0, 0.3333, 0.4273], ["N", 0.0, 0.5, 0.4138], ["N", 0.1667, 0.8333, 0.4138], ["N", 0.0, 0.0, 0.4138], ["N", 0.1667, 0.3333, 0.4138], ["N", 0.3333, 0.6667, 0.4138], ["N", 0.3333, 0.1667, 0.4138], ["N", 0.5, 0.5, 0.4138], ["N", 0.6667, 0.8333, 0.4138], ["N", 0.5, 0.0, 0.4138], ["N", 0.6667, 0.3333, 0.4138], ["N", 0.8333, 0.6667, 0.4138], ["N", 0.8333, 0.1667, 0.4138], ["Ga", 0.0, 0.5, 0.3725], ["Ga", 0.1667, 0.8333, 0.3725], ["Ga", 0.0, 0.0, 0.3725], ["Ga", 0.1667, 0.3333, 0.3725], ["Ga", 0.3333, 0.6667, 0.3725], ["Ga", 0.3333, 0.1667, 0.3725], ["Ga", 0.5, 0.5, 0.3725], ["Ga", 0.6667, 0.8333, 0.3725], ["Ga", 0.5, 0.0, 0.3725], ["Ga", 0.6667, 0.3333, 0.3725], ["Ga", 0.8333, 0.6667, 0.3725], ["Ga", 0.8333, 0.1667, 0.3725], ["N", 0.1667, 0.6667, 0.359], ["N", 0.3333, 1.0, 0.359], ["N", 0.1667, 0.1667, 0.359], ["N", 0.3333, 0.5, 0.359], ["N", 0.5, 0.8333, 0.359], ["N", 0.5, 0.3333, 0.359], ["N", 0.6667, 0.6667, 0.359], ["N", 0.8333, 1.0, 0.359], ["N", 0.6667, 0.1667, 0.359], ["N", 0.8333, 0.5, 0.359], ["N", 0.0, 0.8333, 0.359], ["N", 1.0, 0.3333, 0.359], ["H", 0.3333, 1.0, 0.3375], ["H", 0.1667, 0.1667, 0.3375], ["H", 0.3333, 0.5, 0.3375], ["H", 0.5, 0.8333, 0.3375], ["H", 0.6667, 0.6667, 0.3375], ["H", 0.6667, 0.1667, 0.3375], ["H", 0.8333, 0.5, 0.3375], ["H", 0.0, 0.8333, 0.3375], ["H", 1.0, 0.3333, 0.3375], ["Ga", 0.9933, 0.4937, 0.9977], ["Ga", 0.1694, 0.8308, 0.9987], ["Ga", 0.9946, 0.9957, 0.002], ["Ga", 0.1598, 0.3323, 0.0056], ["Ga", 0.3239, 0.6574, 0.9976], ["Ga", 0.3323, 0.1637, 0.0051], ["Ga", 0.4986, 0.4969, 0.9985], ["Ga", 0.6664, 0.8453, 0.0004], ["Ga", 0.4848, 0.9829, 0.9983], ["Ga", 0.6662, 0.3289, 0.0016], ["Ga", 0.8444, 0.667, 0.0005], ["Ga", 0.8093, 0.1387, 1.0], ["N", 0.1606, 0.6603, 0.0127], ["N", 0.3303, 0.9993, 0.0152], ["N", 0.165, 0.1663, 0.0128], ["N", 0.3313, 0.4948, 0.0138], ["N", 0.4893, 0.8209, 0.0131], ["N", 0.4992, 0.3316, 0.014], ["N", 0.6696, 0.67, 0.0099], ["N", 0.835, 0.9948, 0.017], ["N", 0.6527, 0.1537, 0.0133], ["N", 0.8322, 0.4957, 0.0144], ["N", 0.0065, 0.8374, 0.0145], ["N", 0.9842, 0.3173, 0.0125], ["Ga", 0.166, 0.666, 0.0538], ["Ga", 0.3333, 0.9987, 0.0556], ["Ga", 0.1657, 0.1657, 0.0558], ["Ga", 0.3348, 0.5014, 0.055], ["Ga", 0.4982, 0.8317, 0.0543], ["Ga", 0.5011, 0.3342, 0.0553], ["Ga", 0.6679, 0.668, 0.0535], ["Ga", 0.8335, 0.9998, 0.0565], ["Ga", 0.6643, 0.1643, 0.0545], ["Ga", 0.8342, 0.4999, 0.0549], ["Ga", 0.0016, 0.8338, 0.055], ["Ga", 0.9959, 0.3314, 0.0546], ["N", 0.0, 0.5, 0.0682], ["N", 0.1667, 0.8333, 0.0682], ["N", 0.0, 0.0, 0.0682], ["N", 0.1667, 0.3333, 0.0682], ["N", 0.3333, 0.6667, 0.0682], ["N", 0.3333, 0.1667, 0.0682], ["N", 0.5, 0.5, 0.0682], ["N", 0.6667, 0.8333, 0.0682], ["N", 0.5, 0.0, 0.0682], ["N", 0.6667, 0.3333, 0.0682], ["N", 0.8333, 0.6667, 0.0682], ["N", 0.8333, 0.1667, 0.0682], ["Ga", 0.0, 0.5, 0.1095], ["Ga", 0.1667, 0.8333, 0.1095], ["Ga", 0.0, 0.0, 0.1095], ["Ga", 0.1667, 0.3333, 0.1095], ["Ga", 0.3333, 0.6667, 0.1095], ["Ga", 0.3333, 0.1667, 0.1095], ["Ga", 0.5, 0.5, 0.1095], ["Ga", 0.6667, 0.8333, 0.1095], ["Ga", 0.5, 0.0, 0.1095], ["Ga", 0.6667, 0.3333, 0.1095], ["Ga", 0.8333, 0.6667, 0.1095], ["Ga", 0.8333, 0.1667, 0.1095], ["N", 0.1667, 0.6667, 0.123], ["N", 0.3333, 1.0, 0.123], ["N", 0.1667, 0.1667, 0.123], ["N", 0.3333, 0.5, 0.123], ["N", 0.5, 0.8333, 0.123], ["N", 0.5, 0.3333, 0.123], ["N", 0.6667, 0.6667, 0.123], ["N", 0.8333, 1.0, 0.123], ["N", 0.6667, 0.1667, 0.123], ["N", 0.8333, 0.5, 0.123], ["N", 0.0, 0.8333, 0.123], ["N", 1.0, 0.3333, 0.123], ["Ga", 0.1667, 0.6667, 0.1643], ["Ga", 0.3333, 1.0, 0.1643], ["Ga", 0.1667, 0.1667, 0.1643], ["Ga", 0.3333, 0.5, 0.1643], ["Ga", 0.5, 0.8333, 0.1643], ["Ga", 0.5, 0.3333, 0.1643], ["Ga", 0.6667, 0.6667, 0.1643], ["Ga", 0.8333, 1.0, 0.1643], ["Ga", 0.6667, 0.1667, 0.1643], ["Ga", 0.8333, 0.5, 0.1643], ["Ga", 0.0, 0.8333, 0.1643], ["Ga", 1.0, 0.3333, 0.1643], ["N", 0.0, 0.5, 0.1778], ["N", 0.1667, 0.8333, 0.1778], ["N", 0.0, 0.0, 0.1778], ["N", 0.1667, 0.3333, 0.1778], ["N", 0.3333, 0.6667, 0.1778], ["N", 0.3333, 0.1667, 0.1778], ["N", 0.5, 0.5, 0.1778], ["N", 0.6667, 0.8333, 0.1778], ["N", 0.5, 0.0, 0.1778], ["N", 0.6667, 0.3333, 0.1778], ["N", 0.8333, 0.6667, 0.1778], ["N", 0.8333, 0.1667, 0.1778], ["Ga", 0.0, 0.5, 0.219], ["Ga", 0.1667, 0.8333, 0.219], ["Ga", 0.0, 0.0, 0.219], ["Ga", 0.1667, 0.3333, 0.219], ["Ga", 0.3333, 0.6667, 0.219], ["Ga", 0.3333, 0.1667, 0.219], ["Ga", 0.5, 0.5, 0.219], ["Ga", 0.6667, 0.8333, 0.219], ["Ga", 0.5, 0.0, 0.219], ["Ga", 0.6667, 0.3333, 0.219], ["Ga", 0.8333, 0.6667, 0.219], ["Ga", 0.8333, 0.1667, 0.219], ["N", 0.1667, 0.6667, 0.2325], ["N", 0.3333, 1.0, 0.2325], ["N", 0.1667, 0.1667, 0.2325], ["N", 0.3333, 0.5, 0.2325], ["N", 0.5, 0.8333, 0.2325], ["N", 0.5, 0.3333, 0.2325], ["N", 0.6667, 0.6667, 0.2325], ["N", 0.8333, 1.0, 0.2325], ["N", 0.6667, 0.1667, 0.2325], ["N", 0.8333, 0.5, 0.2325], ["N", 0.0, 0.8333, 0.2325], ["N", 1.0, 0.3333, 0.2325], ["H", 0.3333, 1.0, 0.254], ["H", 0.1667, 0.1667, 0.254], ["H", 0.3333, 0.5, 0.254], ["H", 0.5, 0.8333, 0.254], ["H", 0.6667, 0.6667, 0.254], ["H", 0.6667, 0.1667, 0.254], ["H", 0.8333, 0.5, 0.254], ["H", 0.0, 0.8333, 0.254], ["H", 1.0, 0.3333, 0.254], ["O", 0.4995, 0.0504, 0.8792], ["O", 0.6398, 0.1923, 0.8331], ["O", 0.2624, 0.9267, 0.915], ["Si", 0.6337, 0.8647, 0.7475], ["Si", 0.166, 0.5039, 0.9435], ["Si", 0.8152, 0.2095, 0.901], ["Si", 0.0828, 0.232, 0.911], ["O", 0.6941, 0.9882, 0.9725], ["O", 0.8673, 0.6096, 0.7776], ["O", 0.3389, 0.0344, 0.6721], ["Si", 0.02, 0.124, 0.7905], ["Si", 0.3199, 0.976, 0.9452], ["O", 0.9058, 0.8521, 0.7221], ["Mg", 0.3061, 0.9683, 0.8755], ["O", 0.7573, 0.3941, 0.6822], ["O", 0.9976, 0.8883, 0.6668], ["O", 0.3354, 0.3029, 0.8125], ["Si", 0.054, 0.5344, 0.6635], ["Si", 0.6107, 0.0733, 0.8565], ["O", 0.644, 0.3591, 0.7332], ["O", 0.5567, 0.788, 0.7761], ["O", 0.9878, 0.9828, 0.7725], ["O", 0.7233, 0.2055, 0.7591], ["O", 0.907, 0.1527, 0.9187], ["O", 0.2834, 0.7578, 0.8508], ["Si", 0.3136, 0.1198, 0.7578], ["O", 0.9106, 0.5824, 0.9156], ["O", 0.0587, 0.539, 0.7673], ["O", 0.7276, 0.6186, 0.9436], ["O", 0.7173, 0.5841, 0.7072], ["O", 0.5897, 0.1344, 0.6761], ["O", 0.1121, 0.4693, 0.8307], ["Si", 0.9864, 0.6192, 0.7547], ["O", 0.0321, 0.4923, 0.6308], ["Mg", 0.9967, 0.3912, 0.7938], ["Si", 0.4085, 0.4558, 0.6519], ["O", 0.124, 0.1138, 0.9193], ["O", 0.0385, 0.6045, 0.8682], ["O", 0.0879, 0.1088, 0.8208], ["O", 0.0044, 0.0607, 0.6274], ["O", 0.0759, 0.6811, 0.8164], ["O", 0.4841, 0.0002, 0.6292], ["Si", 0.9113, 0.6069, 0.8098], ["Si", 0.0079, 0.5371, 0.8989], ["O", 0.9134, 0.5437, 0.7252], ["Si", 0.7543, 0.7425, 0.7084], ["O", 0.9579, 0.9972, 0.9633], ["O", 0.3709, 0.288, 0.757], ["O", 0.1595, 0.3571, 0.9342], ["Si", 0.5702, 0.4932, 0.934], ["Si", 0.1335, 0.6192, 0.8409], ["Mg", 0.0533, 0.2662, 0.8413], ["O", 0.3842, 0.5157, 0.7782], ["O", 0.8179, 0.2245, 0.6518], ["O", 0.1837, 0.041, 0.7361], ["O", 0.5615, 0.5569, 0.633], ["O", 0.4656, 0.123, 0.9514], ["O", 0.6144, 0.6277, 0.8096], ["O", 0.9397, 0.1031, 0.6777], ["O", 0.7243, 0.7634, 0.6755], ["Si", 0.0287, 0.0478, 0.6603], ["Si", 0.2499, 0.1314, 0.8199], ["O", 0.7071, 0.3395, 0.9646], ["O", 0.1521, 0.5784, 0.9151], ["Si", 0.8928, 0.6796, 0.9378], ["O", 0.4105, 0.578, 0.6716], ["O", 0.9784, 0.6317, 0.6686], ["O", 0.9582, 0.6868, 0.969], ["Si", 0.6721, 0.3372, 0.82], ["O", 0.2101, 0.6401, 0.6736], ["Si", 0.5894, 0.7011, 0.8922], ["O", 0.117, 0.8066, 0.6277], ["Si", 0.4943, 0.6511, 0.796], ["Si", 0.0665, 0.9866, 0.941], ["Si", 0.7599, 0.4671, 0.7117], ["O", 0.3681, 0.692, 0.628], ["O", 0.3062, 0.6012, 0.9611], ["O", 0.4664, 0.7187, 0.8773], ["O", 0.6599, 0.323, 0.631], ["O", 0.0273, 0.4598, 0.9622], ["O", 0.9148, 0.371, 0.8948], ["Si", 0.3125, 0.3495, 0.7809], ["Si", 0.7321, 0.1019, 0.7362], ["O", 0.6898, 0.1853, 0.9217], ["Si", 0.6984, 0.7151, 0.6433], ["O", 0.563, 0.9269, 0.8395], ["O", 0.9302, 0.1903, 0.8038], ["O", 0.1824, 0.1486, 0.6723], ["O", 0.4131, 0.6697, 0.822], ["Si", 0.3256, 0.1661, 0.6599], ["O", 0.1955, 0.0015, 0.9615], ["O", 0.1015, 0.2701, 0.8791], ["O", 0.626, 0.4298, 0.8389], ["O", 0.8446, 0.4349, 0.8158], ["O", 0.82, 0.1929, 0.7098], ["O", 0.9722, 0.8387, 0.9255], ["O", 0.6914, 0.832, 0.9106], ["O", 0.4533, 0.113, 0.7512], ["O", 0.6024, 0.3128, 0.789], ["Si", 0.4596, 0.9965, 0.6625], ["O", 0.3301, 0.8739, 0.9695], ["O", 0.0688, 0.7902, 0.7512], ["O", 0.6378, 0.7507, 0.7273], ["O", 0.3218, 0.1462, 0.6268], ["O", 0.0189, 0.394, 0.6819], ["O", 0.6891, 0.8349, 0.627], ["O", 0.8461, 0.6717, 0.8311], ["Si", 0.6113, 0.2538, 0.9384], ["O", 0.2622, 0.0631, 0.7899], ["Si", 0.9051, 0.2282, 0.6802], ["Si", 0.6801, 0.5975, 0.8374], ["Si", 0.7005, 0.2709, 0.6589], ["O", 0.4316, 0.3362, 0.6671], ["O", 0.7648, 0.1266, 0.8716], ["Si", 0.6033, 0.2499, 0.7584], ["Si", 0.3636, 0.6937, 0.6615], ["O", 0.4491, 0.8523, 0.6741], ["O", 0.2814, 0.074, 0.8471], ["O", 0.8356, 0.6979, 0.6315], ["O", 0.577, 0.3591, 0.9209], ["O", 0.2856, 0.3871, 0.6287], ["O", 0.4752, 0.4447, 0.962], ["O", 0.5785, 0.9594, 0.7309], ["Mg", 0.7836, 0.968, 0.9381], ["Si", 0.4384, 0.7731, 0.8481], ["O", 0.789, 0.0076, 0.7521], ["Si", 0.0307, 0.9132, 0.7459], ["Si", 0.9941, 0.7603, 0.6498], ["O", 0.5126, 0.5568, 0.9108], ["O", 0.6617, 0.6632, 0.8658], ["O", 0.1434, 0.2693, 0.775]]}, "structure_after_r2scan": {"lattice_angstrom": [[9.567, 5.524, 0.0], [-9.567, 5.524, 0.0], [0.0, 0.0, 47.432]], "sites_fractional": [["Ga", 0.0089, 0.5061, 0.5938], ["Ga", 0.1676, 0.8377, 0.5914], ["Ga", 0.0063, 0.0117, 0.5913], ["Ga", 0.1855, 0.3417, 0.5943], ["Ga", 0.3388, 0.6741, 0.591], ["Ga", 0.3357, 0.1682, 0.5903], ["Ga", 0.5057, 0.5069, 0.5907], ["Ga", 0.6689, 0.8384, 0.5897], ["Ga", 0.4985, 0.0008, 0.5922], ["Ga", 0.6692, 0.3354, 0.5932], ["Ga", 0.839, 0.6729, 0.5897], ["Ga", 0.8397, 0.1712, 0.5879], ["N", 0.1697, 0.6708, 0.5781], ["N", 0.334, 0.0007, 0.5772], ["N", 0.1725, 0.175, 0.5772], ["N", 0.3417, 0.5088, 0.5774], ["N", 0.5048, 0.8401, 0.5772], ["N", 0.505, 0.3389, 0.5787], ["N", 0.6716, 0.67, 0.5771], ["N", 0.836, 0.0048, 0.577], ["N", 0.6707, 0.1698, 0.5789], ["N", 0.8388, 0.5032, 0.5796], ["N", 0.0015, 0.8419, 0.5776], ["N", 0.0109, 0.3377, 0.5802], ["Ga", 0.1671, 0.6673, 0.5372], ["Ga", 0.333, 0.9995, 0.5367], ["Ga", 0.1675, 0.1684, 0.5369], ["Ga", 0.3341, 0.501, 0.5368], ["Ga", 0.5, 0.8342, 0.5367], ["Ga", 0.5005, 0.3341, 0.5372], ["Ga", 0.6669, 0.6666, 0.5363], ["Ga", 0.8338, 0.0, 0.5362], ["Ga", 0.666, 0.1665, 0.537], ["Ga", 0.8342, 0.5, 0.5377], ["Ga", 0.0007, 0.8351, 0.5367], ["Ga", 0.0034, 0.3352, 0.5376], ["N", 0.0, 0.5, 0.5233], ["N", 0.1667, 0.8333, 0.5233], ["N", 0.0, 0.0, 0.5233], ["N", 0.1667, 0.3333, 0.5233], ["N", 0.3333, 0.6667, 0.5233], ["N", 0.3333, 0.1667, 0.5233], ["N", 0.5, 0.5, 0.5233], ["N", 0.6667, 0.8333, 0.5233], ["N", 0.5, 0.0, 0.5233], ["N", 0.6667, 0.3333, 0.5233], ["N", 0.8333, 0.6667, 0.5233], ["N", 0.8333, 0.1667, 0.5233], ["Ga", 0.0, 0.5, 0.482], ["Ga", 0.1667, 0.8333, 0.482], ["Ga", 0.0, 0.0, 0.482], ["Ga", 0.1667, 0.3333, 0.482], ["Ga", 0.3333, 0.6667, 0.482], ["Ga", 0.3333, 0.1667, 0.482], ["Ga", 0.5, 0.5, 0.482], ["Ga", 0.6667, 0.8333, 0.482], ["Ga", 0.5, 0.0, 0.482], ["Ga", 0.6667, 0.3333, 0.482], ["Ga", 0.8333, 0.6667, 0.482], ["Ga", 0.8333, 0.1667, 0.482], ["N", 0.1667, 0.6667, 0.4685], ["N", 0.3333, 1.0, 0.4685], ["N", 0.1667, 0.1667, 0.4685], ["N", 0.3333, 0.5, 0.4685], ["N", 0.5, 0.8333, 0.4685], ["N", 0.5, 0.3333, 0.4685], ["N", 0.6667, 0.6667, 0.4685], ["N", 0.8333, 1.0, 0.4685], ["N", 0.6667, 0.1667, 0.4685], ["N", 0.8333, 0.5, 0.4685], ["N", 0.0, 0.8333, 0.4685], ["N", 1.0, 0.3333, 0.4685], ["Ga", 0.1667, 0.6667, 0.4273], ["Ga", 0.3333, 1.0, 0.4273], ["Ga", 0.1667, 0.1667, 0.4273], ["Ga", 0.3333, 0.5, 0.4273], ["Ga", 0.5, 0.8333, 0.4273], ["Ga", 0.5, 0.3333, 0.4273], ["Ga", 0.6667, 0.6667, 0.4273], ["Ga", 0.8333, 1.0, 0.4273], ["Ga", 0.6667, 0.1667, 0.4273], ["Ga", 0.8333, 0.5, 0.4273], ["Ga", 0.0, 0.8333, 0.4273], ["Ga", 1.0, 0.3333, 0.4273], ["N", 0.0, 0.5, 0.4138], ["N", 0.1667, 0.8333, 0.4138], ["N", 0.0, 0.0, 0.4138], ["N", 0.1667, 0.3333, 0.4138], ["N", 0.3333, 0.6667, 0.4138], ["N", 0.3333, 0.1667, 0.4138], ["N", 0.5, 0.5, 0.4138], ["N", 0.6667, 0.8333, 0.4138], ["N", 0.5, 0.0, 0.4138], ["N", 0.6667, 0.3333, 0.4138], ["N", 0.8333, 0.6667, 0.4138], ["N", 0.8333, 0.1667, 0.4138], ["Ga", 0.0, 0.5, 0.3725], ["Ga", 0.1667, 0.8333, 0.3725], ["Ga", 0.0, 0.0, 0.3725], ["Ga", 0.1667, 0.3333, 0.3725], ["Ga", 0.3333, 0.6667, 0.3725], ["Ga", 0.3333, 0.1667, 0.3725], ["Ga", 0.5, 0.5, 0.3725], ["Ga", 0.6667, 0.8333, 0.3725], ["Ga", 0.5, 0.0, 0.3725], ["Ga", 0.6667, 0.3333, 0.3725], ["Ga", 0.8333, 0.6667, 0.3725], ["Ga", 0.8333, 0.1667, 0.3725], ["N", 0.1667, 0.6667, 0.359], ["N", 0.3333, 1.0, 0.359], ["N", 0.1667, 0.1667, 0.359], ["N", 0.3333, 0.5, 0.359], ["N", 0.5, 0.8333, 0.359], ["N", 0.5, 0.3333, 0.359], ["N", 0.6667, 0.6667, 0.359], ["N", 0.8333, 1.0, 0.359], ["N", 0.6667, 0.1667, 0.359], ["N", 0.8333, 0.5, 0.359], ["N", 0.0, 0.8333, 0.359], ["N", 1.0, 0.3333, 0.359], ["H", 0.3333, 1.0, 0.3375], ["H", 0.1667, 0.1667, 0.3375], ["H", 0.3333, 0.5, 0.3375], ["H", 0.5, 0.8333, 0.3375], ["H", 0.6667, 0.6667, 0.3375], ["H", 0.6667, 0.1667, 0.3375], ["H", 0.8333, 0.5, 0.3375], ["H", 0.0, 0.8333, 0.3375], ["H", 1.0, 0.3333, 0.3375], ["Ga", 0.9938, 0.4943, 0.9975], ["Ga", 0.1702, 0.832, 0.9983], ["Ga", 0.9944, 0.9951, 0.0015], ["Ga", 0.161, 0.3329, 0.0045], ["Ga", 0.3243, 0.6578, 0.9974], ["Ga", 0.3332, 0.1642, 0.0041], ["Ga", 0.4987, 0.4966, 0.9982], ["Ga", 0.6674, 0.846, 0.0002], ["Ga", 0.4861, 0.9832, 0.9979], ["Ga", 0.6663, 0.3285, 0.0012], ["Ga", 0.8447, 0.6668, 0.0001], ["Ga", 0.8108, 0.1401, 0.9997], ["N", 0.1613, 0.6613, 0.0125], ["N", 0.3312, 0.9999, 0.0149], ["N", 0.1653, 0.166, 0.0124], ["N", 0.3322, 0.4953, 0.0137], ["N", 0.49, 0.8213, 0.013], ["N", 0.4997, 0.3316, 0.0138], ["N", 0.6703, 0.6702, 0.0098], ["N", 0.8358, 0.9957, 0.0169], ["N", 0.6537, 0.1541, 0.0132], ["N", 0.8322, 0.4954, 0.0142], ["N", 0.0067, 0.8372, 0.0143], ["N", 0.986, 0.3183, 0.0125], ["Ga", 0.166, 0.6661, 0.0536], ["Ga", 0.3333, 0.9988, 0.0553], ["Ga", 0.1658, 0.1659, 0.0553], ["Ga", 0.3346, 0.5013, 0.0548], ["Ga", 0.4981, 0.8317, 0.0542], ["Ga", 0.501, 0.3341, 0.055], ["Ga", 0.6679, 0.668, 0.0532], ["Ga", 0.8336, 0.9999, 0.0563], ["Ga", 0.6644, 0.1643, 0.0543], ["Ga", 0.8341, 0.4998, 0.0547], ["Ga", 0.0016, 0.8338, 0.0548], ["Ga", 0.9962, 0.3314, 0.0544], ["N", 0.0, 0.5, 0.0682], ["N", 0.1667, 0.8333, 0.0682], ["N", 0.0, 0.0, 0.0682], ["N", 0.1667, 0.3333, 0.0682], ["N", 0.3333, 0.6667, 0.0682], ["N", 0.3333, 0.1667, 0.0682], ["N", 0.5, 0.5, 0.0682], ["N", 0.6667, 0.8333, 0.0682], ["N", 0.5, 0.0, 0.0682], ["N", 0.6667, 0.3333, 0.0682], ["N", 0.8333, 0.6667, 0.0682], ["N", 0.8333, 0.1667, 0.0682], ["Ga", 0.0, 0.5, 0.1095], ["Ga", 0.1667, 0.8333, 0.1095], ["Ga", 0.0, 0.0, 0.1095], ["Ga", 0.1667, 0.3333, 0.1095], ["Ga", 0.3333, 0.6667, 0.1095], ["Ga", 0.3333, 0.1667, 0.1095], ["Ga", 0.5, 0.5, 0.1095], ["Ga", 0.6667, 0.8333, 0.1095], ["Ga", 0.5, 0.0, 0.1095], ["Ga", 0.6667, 0.3333, 0.1095], ["Ga", 0.8333, 0.6667, 0.1095], ["Ga", 0.8333, 0.1667, 0.1095], ["N", 0.1667, 0.6667, 0.123], ["N", 0.3333, 1.0, 0.123], ["N", 0.1667, 0.1667, 0.123], ["N", 0.3333, 0.5, 0.123], ["N", 0.5, 0.8333, 0.123], ["N", 0.5, 0.3333, 0.123], ["N", 0.6667, 0.6667, 0.123], ["N", 0.8333, 1.0, 0.123], ["N", 0.6667, 0.1667, 0.123], ["N", 0.8333, 0.5, 0.123], ["N", 0.0, 0.8333, 0.123], ["N", 1.0, 0.3333, 0.123], ["Ga", 0.1667, 0.6667, 0.1643], ["Ga", 0.3333, 1.0, 0.1643], ["Ga", 0.1667, 0.1667, 0.1643], ["Ga", 0.3333, 0.5, 0.1643], ["Ga", 0.5, 0.8333, 0.1643], ["Ga", 0.5, 0.3333, 0.1643], ["Ga", 0.6667, 0.6667, 0.1643], ["Ga", 0.8333, 1.0, 0.1643], ["Ga", 0.6667, 0.1667, 0.1643], ["Ga", 0.8333, 0.5, 0.1643], ["Ga", 0.0, 0.8333, 0.1643], ["Ga", 1.0, 0.3333, 0.1643], ["N", 0.0, 0.5, 0.1778], ["N", 0.1667, 0.8333, 0.1778], ["N", 0.0, 0.0, 0.1778], ["N", 0.1667, 0.3333, 0.1778], ["N", 0.3333, 0.6667, 0.1778], ["N", 0.3333, 0.1667, 0.1778], ["N", 0.5, 0.5, 0.1778], ["N", 0.6667, 0.8333, 0.1778], ["N", 0.5, 0.0, 0.1778], ["N", 0.6667, 0.3333, 0.1778], ["N", 0.8333, 0.6667, 0.1778], ["N", 0.8333, 0.1667, 0.1778], ["Ga", 0.0, 0.5, 0.219], ["Ga", 0.1667, 0.8333, 0.219], ["Ga", 0.0, 0.0, 0.219], ["Ga", 0.1667, 0.3333, 0.219], ["Ga", 0.3333, 0.6667, 0.219], ["Ga", 0.3333, 0.1667, 0.219], ["Ga", 0.5, 0.5, 0.219], ["Ga", 0.6667, 0.8333, 0.219], ["Ga", 0.5, 0.0, 0.219], ["Ga", 0.6667, 0.3333, 0.219], ["Ga", 0.8333, 0.6667, 0.219], ["Ga", 0.8333, 0.1667, 0.219], ["N", 0.1667, 0.6667, 0.2325], ["N", 0.3333, 1.0, 0.2325], ["N", 0.1667, 0.1667, 0.2325], ["N", 0.3333, 0.5, 0.2325], ["N", 0.5, 0.8333, 0.2325], ["N", 0.5, 0.3333, 0.2325], ["N", 0.6667, 0.6667, 0.2325], ["N", 0.8333, 1.0, 0.2325], ["N", 0.6667, 0.1667, 0.2325], ["N", 0.8333, 0.5, 0.2325], ["N", 0.0, 0.8333, 0.2325], ["N", 1.0, 0.3333, 0.2325], ["H", 0.3333, 1.0, 0.254], ["H", 0.1667, 0.1667, 0.254], ["H", 0.3333, 0.5, 0.254], ["H", 0.5, 0.8333, 0.254], ["H", 0.6667, 0.6667, 0.254], ["H", 0.6667, 0.1667, 0.254], ["H", 0.8333, 0.5, 0.254], ["H", 0.0, 0.8333, 0.254], ["H", 1.0, 0.3333, 0.254], ["O", 0.4944, 0.0387, 0.8788], ["O", 0.6315, 0.1879, 0.8332], ["O", 0.2597, 0.9201, 0.9146], ["Si", 0.6216, 0.859, 0.7472], ["Si", 0.1632, 0.4997, 0.9435], ["Si", 0.8136, 0.2084, 0.8999], ["Si", 0.0809, 0.2292, 0.9109], ["O", 0.6949, 0.989, 0.9723], ["O", 0.8579, 0.6036, 0.778], ["O", 0.3261, 0.0279, 0.6717], ["Si", 0.0118, 0.1173, 0.791], ["Si", 0.3196, 0.9727, 0.9445], ["O", 0.8954, 0.8477, 0.7222], ["Mg", 0.3004, 0.9552, 0.8744], ["O", 0.7449, 0.3954, 0.6819], ["O", 0.9881, 0.8871, 0.6655], ["O", 0.3282, 0.2943, 0.8129], ["Si", 0.0449, 0.5319, 0.664], ["Si", 0.6069, 0.0678, 0.8559], ["O", 0.6283, 0.34, 0.7325], ["O", 0.5464, 0.779, 0.7756], ["O", 0.9776, 0.9758, 0.7729], ["O", 0.7145, 0.198, 0.7601], ["O", 0.9048, 0.1509, 0.9179], ["O", 0.2815, 0.7585, 0.8497], ["Si", 0.3031, 0.1096, 0.7584], ["O", 0.9085, 0.5766, 0.9158], ["O", 0.0495, 0.5333, 0.7679], ["O", 0.7251, 0.6163, 0.9431], ["O", 0.7022, 0.5751, 0.7116], ["O", 0.5767, 0.1336, 0.6762], ["O", 0.1058, 0.4672, 0.8311], ["Si", 0.9755, 0.611, 0.7549], ["O", 0.0196, 0.4894, 0.6312], ["Mg", 0.9863, 0.3859, 0.7945], ["Si", 0.4004, 0.452, 0.6519], ["O", 0.1213, 0.1104, 0.9194], ["O", 0.0397, 0.6087, 0.8685], ["O", 0.0802, 0.1032, 0.8215], ["O", 0.9983, 0.0651, 0.627], ["O", 0.0691, 0.6786, 0.8165], ["O", 0.4753, 0.9981, 0.6292], ["Si", 0.9041, 0.6029, 0.8101], ["Si", 0.0069, 0.5347, 0.8985], ["O", 0.9001, 0.5304, 0.7259], ["Si", 0.7434, 0.7342, 0.7092], ["O", 0.955, 0.9907, 0.9629], ["O", 0.3628, 0.2783, 0.7573], ["O", 0.1555, 0.3514, 0.9349], ["Si", 0.5671, 0.4921, 0.9336], ["Si", 0.1297, 0.6188, 0.8406], ["Mg", 0.0528, 0.2652, 0.8414], ["O", 0.3772, 0.5069, 0.7785], ["O", 0.8049, 0.2214, 0.6523], ["O", 0.1738, 0.033, 0.7365], ["O", 0.5537, 0.5507, 0.6327], ["O", 0.4632, 0.1226, 0.9505], ["O", 0.6102, 0.6232, 0.8089], ["O", 0.9288, 0.1006, 0.6773], ["O", 0.7176, 0.7448, 0.6756], ["Si", 0.0193, 0.047, 0.66], ["Si", 0.2407, 0.1229, 0.8203], ["O", 0.7038, 0.3367, 0.9642], ["O", 0.1499, 0.5736, 0.915], ["Si", 0.8901, 0.6758, 0.9374], ["O", 0.405, 0.5755, 0.6715], ["O", 0.9731, 0.6322, 0.6695], ["O", 0.9561, 0.6852, 0.9686], ["Si", 0.6647, 0.3332, 0.8201], ["O", 0.2026, 0.6341, 0.6735], ["Si", 0.5829, 0.6985, 0.8919], ["O", 0.1107, 0.8017, 0.6278], ["Si", 0.4874, 0.6437, 0.7959], ["Si", 0.0641, 0.9812, 0.9405], ["Si", 0.746, 0.4577, 0.7128], ["O", 0.3617, 0.6893, 0.6281], ["O", 0.3031, 0.5974, 0.9611], ["O", 0.4603, 0.7182, 0.8775], ["O", 0.6494, 0.3202, 0.6309], ["O", 0.0248, 0.457, 0.9622], ["O", 0.9148, 0.3693, 0.8935], ["Si", 0.3054, 0.3407, 0.7812], ["Si", 0.722, 0.0959, 0.7366], ["O", 0.689, 0.1867, 0.9207], ["Si", 0.6928, 0.7063, 0.6432], ["O", 0.5626, 0.9229, 0.8387], ["O", 0.9235, 0.1858, 0.8041], ["O", 0.1721, 0.1453, 0.6726], ["O", 0.4089, 0.6631, 0.8223], ["Si", 0.3142, 0.1611, 0.6599], ["O", 0.193, 0.9953, 0.9611], ["O", 0.1035, 0.2704, 0.8793], ["O", 0.6184, 0.4258, 0.8391], ["O", 0.8373, 0.4311, 0.8164], ["O", 0.8074, 0.1868, 0.71], ["O", 0.9699, 0.8342, 0.9248], ["O", 0.6861, 0.8276, 0.9106], ["O", 0.4422, 0.1003, 0.7528], ["O", 0.5956, 0.3087, 0.7891], ["Si", 0.4495, 0.9933, 0.6625], ["O", 0.3332, 0.874, 0.9692], ["O", 0.0557, 0.7812, 0.7506], ["O", 0.6247, 0.7491, 0.7257], ["O", 0.3062, 0.14, 0.6268], ["O", 0.0063, 0.3905, 0.6822], ["O", 0.6863, 0.8287, 0.6273], ["O", 0.8395, 0.6678, 0.8315], ["Si", 0.6095, 0.2533, 0.9376], ["O", 0.2498, 0.0533, 0.7903], ["Si", 0.8929, 0.2245, 0.6805], ["Si", 0.673, 0.5934, 0.8372], ["Si", 0.6889, 0.2699, 0.6592], ["O", 0.422, 0.3309, 0.6669], ["O", 0.7616, 0.1234, 0.8709], ["Si", 0.5921, 0.239, 0.759], ["Si", 0.3567, 0.6903, 0.6616], ["O", 0.441, 0.8498, 0.6739], ["O", 0.2727, 0.0648, 0.8473], ["O", 0.8302, 0.6907, 0.6311], ["O", 0.5752, 0.359, 0.9203], ["O", 0.2761, 0.385, 0.6292], ["O", 0.4737, 0.443, 0.9619], ["O", 0.5669, 0.9557, 0.7313], ["Mg", 0.7793, 0.9666, 0.9374], ["Si", 0.4357, 0.7707, 0.8476], ["O", 0.7785, 1.0, 0.7518], ["Si", 0.0199, 0.9061, 0.7461], ["Si", 0.9881, 0.7578, 0.6499], ["O", 0.5068, 0.5543, 0.9106], ["O", 0.6532, 0.6604, 0.8654], ["O", 0.1368, 0.2605, 0.7755]]}, "definitions": "The barrier for holes is the channel's valence edge less the insulator's, and that for electrons is the insulator's conduction edge less the channel's. By our own rule, the glass's valence edge passes over one filled level for every 20 anions, which in oxides usually puts it 0.2 to 0.7 eV under the highest, and with nitrogen can put it further. Its conduction edge passes over up to as many empty levels that are spread over fewer than ten atoms.", "run_times": ["r²SCAN and HSE06 on the channel's crystal (4 atoms): 11 s on 16 vCPUs (Intel Xeon).", "melt, quench and vibrations of the glass with PET-MAD, 6 runs (116 atoms): 1,085 to 1,237 s each on 4 vCPUs (Intel Xeon).", "r²SCAN relaxation of the glass in the DFT code, 6 runs (116 atoms): 180 to 485 s each on 16 vCPUs (AMD EPYC, Intel Xeon).", "levels of the glass in the DFT code, once with HSE06 and twice with dielectric-dependent PBE0, 6 runs (116 atoms): 208 to 313 s each on 16 vCPUs (AMD EPYC).", "melt and quench of the insulator on the channel with PET-MAD, 10 runs (299 atoms): 1,183 to 1,968 s each on 16 vCPUs (AMD EPYC).", "r²SCAN relaxation of the stack in the DFT code, 10 runs (389 atoms): 320 to 684 s each on 16 vCPUs (AMD EPYC)."]}